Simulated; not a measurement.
{"formula": "Hf2AlN", "space_group": "R-3m", "property": "electric field gradients and quadrupole couplings", "method": {"name": "r²SCAN", "program": "dft", "known_error": "In our tests on 74 crystals, 83 quadrupole couplings of various elements lay typically 10% from the measured ones, and within 25% four times in five, though small ones can be far off."}, "notes": ["The gradients are for atoms at rest. Vzz is the tensor's principal value of largest size. A coupling is the size of eQVzz/h, for the isotope's tabulated quadrupole moment Q (Stone, IAEA, INDC(NDS)-0833, 2021).", "Spin–orbit coupling is left out, which can move the gradients at and beside Hf. In our tests it moved some heavy elements' by next to nothing, and Bi's in Bi₂Se₃ by over half."], "caution": "Some of these results are doubtful; see the notes after them.", "values": {"sites": {"Hf": {"Vzz_1e21_V_per_m2": 7.13, "asymmetry": 0.0, "isotope": "177Hf", "quadrupole_coupling_size_MHz": 581, "highest_NQR_line_MHz": 125}, "Al": {"Vzz_1e21_V_per_m2": -5.05, "asymmetry": 0.0, "Vzz_axis": "along c", "isotope": "27Al", "quadrupole_coupling_size_MHz": 17.9, "highest_NQR_line_MHz": 5.37}, "N": {"Vzz_1e21_V_per_m2": -0.06, "asymmetry": 0.0, "isotope": "14N", "quadrupole_coupling_size_MHz": 0.03, "highest_NQR_line_MHz": 0.022}}}, "structure": {"cell": {"a": 3.176, "c": 21.561}, "sites": [["Hf", "6c", 0, 0, 0.226], ["Al", "3a", 0, 0, 0], ["N", "3b", 0, 0, 0.5]], "relaxed_in": "r²SCAN", "starting_structure": "a calculated one from the Alexandria database"}, "ground_state": {"method": "r²SCAN", "program": "dft", "energy_above_hull_meV_per_atom": 104, "magnetic_order": "none"}, "notes_on_the_results": {"notes": ["By Löwdin's projections, Al's p orbital along the axis of Vzz holds 1.04 electrons, and the two across it 0.66 each on average. These counts move charge from anions to cations, so they compare only between sites with like neighbours, and to about 0.03 electron. In our tests such counts followed large changes of a gradient, but not always those of about 10%.", "At Hf and N, a coarser mesh of k-points may change the gradient by up to a quarter, or by 0.04 × 10²¹ V/m² where it is small.", "The remaining notes are on the crystal's structure and ground state.", "Another structure of this formula, one built by analogy with a form of Ti₂AlN, in space group P6_3/mmc, lies 70 meV per atom below the crystal."]}, "run_times": {"this_property": ["r²SCAN single point with electric field gradients, 2 runs (4 atoms): 11 s (8,000 k-points) and 17 s (17,150 k-points) on 16 vCPUs (AMD EPYC).", "r²SCAN single point (4 atoms, 4,096 k-points): 31 s on 4 vCPUs (AMD EPYC).", "Together these used 9.5 vCPU-minutes."]}}